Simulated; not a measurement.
{"series": "Se in place of the X (X is the site's own atom), at the dangling bond that H166 leaves in a stack of Al₂O₃ on Al₀.₂₅Ga₀.₇₅N(0001), and in stacks of the same bonding, by the channel's share of Al", "what_changes": "the channel's share of Al", "about": "These values are gathered from the members' own records, and the series may have further members that aren't given here. A pair of members is compared in the methods that have both. The methods disagree on it if two put it in opposite orders, each by more than any stated margin, and it's otherwise too close to tell if one is within that margin. Signs are counted likewise. A percentage is null where the mean size is within the margin. Agreement between methods doesn't show that they're right.", "quantities": [{"quantity": "the energy that passivation takes up, in eV, with atoms exchanged with their elements and the Fermi level at mid-gap in the material that each member names", "methods_and_checks": [{"for": ["0%: a dangling bond on N, backed by three Ga, with GaN"], "about": "Plane-wave PAW DFT, with waves that fade out about a cutoff of 510 eV and end at 561, the one k-point (¼, ¼, ¼) and 0.01 eV of Gaussian smearing. The meta-GGA r²SCAN and the screened hybrid HSE06 each relaxed all the atoms, at a fixed lattice. The learned potential PET-MAD proposed the forms. Each defect is in its lowest held charge, and a group such as OH is whole unless a note says otherwise. A layer's band edges are calculated apart, in the same functional on a k-mesh, and lined up by the potential at its inner atoms. They are the bulk material's, and lack a thin layer's confinement, though a monolayer's are those of the lone sheet. A crystal's have r²SCAN's shift from spin–orbit coupling, which nothing else has, and a glass's lie in the tails of its bands. Against 10 measured activation energies of H₂'s reaction with dangling bonds and of the H's loss, with zero-point terms, HSE06 was 0.35 eV off on average (16% of their size). That missed our marks, but beat predicting no change between like cases. The others' mean misses were: HISS 0.36 eV (17%), r²SCAN 0.39 eV (18%). At the Si and Ge of a channel, its barriers counted from H₂ in the gas were on average 0.33 eV too low (21%), and its energies to free an H atom 0.48 eV too high (18%). Some of the measured barriers count from H₂ dissolved in the oxide, which could move that first error by 0.1 eV (6%) either way. Those are all in Si, SiGe, SiC or SiO₂, and no other material's, passivant's or step's energy was checked. r²SCAN's anharmonic X–H stretches were on average 2.6% from 12 measured ones, some of them on free surfaces. That failed our check, as it did no better between like cases than predicting no change. Against 10 measured levels of dangling bonds at Si and SiC under SiO₂, HSE06 was 0.58 eV off on average (28% of the gap). That failed our check, as it did no better between like cases than predicting no change. On Si its +1/0 levels were on average 0.31 eV too low (28%), and its 0/−1 levels 0.13 eV too high (12%). On SiC those of a C adatom over a second-layer C, which may not be the measured centre, were 2.01 eV too high (62%). On the hollow site, which was tried afterwards, its +1/0 level was 0.43 eV too low (13%), and its 0/−1 level 0.92 eV too high (28%). Against 46 measured levels of main-group defects in bulk crystals, placed in the middle of such stacks' channels, HSE06 gave a value for 43, and was 0.13 eV off on average (7% of the gap). That missed our marks, but beat predicting no change between like cases. Against 24 measured levels of transition metals placed likewise, HSE06 was 0.18 eV off on average (13% of the gap). That passed our check. Against 9 measured levels in insulators, which are less surely assigned, HSE06 gave a value for 7, and was 0.54 eV off on average (8% of the insulator's calculated gap), mostly too low. That missed our marks, but beat predicting no change between like cases. Against 36 measured valence offsets at insulators, HSE06 was 0.73 eV off on average (36% of their size), mostly too low. That missed our marks, but beat predicting no change between like cases. HSE06's isotropic hyperfine couplings were a median of 22% from 9 measured ones. That missed our marks, but beat predicting no change between like cases. For Al₂O₃ on GaN(0001), the HSE06 barrier for holes from GaN into amorphous Al₂O₃, at its (0001) face, is 0.65 eV (60%) under the median of 5 laboratories' measurements, which span 1.4 eV. For Al₂O₃ on GaN(0001), the HSE06 barrier for holes from GaN into amorphous Al₂O₃, at its (000-1) face, is 0.56 eV (28%) under one laboratory's measurement. For Al₂O₃ on GaN(0001), the HSE06 barrier for electrons from GaN into amorphous Al₂O₃, at its (0001) face, is 0.40 eV (18%) under one laboratory's measurement. On Al₂O₃ on GaN(0001): The disorder of so small a cell leaves a built-in field of about 0.9 V/nm in the film, in HSE06, which shifts its levels with depth. The Al₂O₃ has partly ordered, following the crystal, with its O in five planes, so it is no true glass, though its band edges are taken as the glass's."}, {"for": ["25%: a dangling bond on N, backed by three Ga, with Al₀.₂₅Ga₀.₇₅N"], "about": "Plane-wave PAW DFT, with waves that fade out about a cutoff of 510 eV and end at 561, the one k-point (¼, ¼, ¼) and 0.01 eV of Gaussian smearing. The meta-GGA r²SCAN and the screened hybrid HSE06 each relaxed all the atoms, at a fixed lattice. The learned potential PET-MAD proposed the forms. Each defect is in its lowest held charge, and a group such as OH is whole unless a note says otherwise. A layer's band edges are calculated apart, in the same functional on a k-mesh, and lined up by the potential at its inner atoms. They are the bulk material's, and lack a thin layer's confinement, though a monolayer's are those of the lone sheet. A crystal's have r²SCAN's shift from spin–orbit coupling, which nothing else has, and a glass's lie in the tails of its bands. Against 10 measured activation energies of H₂'s reaction with dangling bonds and of the H's loss, with zero-point terms, HSE06 was 0.35 eV off on average (16% of their size). That missed our marks, but beat predicting no change between like cases. The others' mean misses were: HISS 0.36 eV (17%), r²SCAN 0.39 eV (18%). At the Si and Ge of a channel, its barriers counted from H₂ in the gas were on average 0.33 eV too low (21%), and its energies to free an H atom 0.48 eV too high (18%). Some of the measured barriers count from H₂ dissolved in the oxide, which could move that first error by 0.1 eV (6%) either way. Those are all in Si, SiGe, SiC or SiO₂, and no other material's, passivant's or step's energy was checked. r²SCAN's anharmonic X–H stretches were on average 2.6% from 12 measured ones, some of them on free surfaces. That failed our check, as it did no better between like cases than predicting no change. Against 10 measured levels of dangling bonds at Si and SiC under SiO₂, HSE06 was 0.58 eV off on average (28% of the gap). That failed our check, as it did no better between like cases than predicting no change. On Si its +1/0 levels were on average 0.31 eV too low (28%), and its 0/−1 levels 0.13 eV too high (12%). On SiC those of a C adatom over a second-layer C, which may not be the measured centre, were 2.01 eV too high (62%). On the hollow site, which was tried afterwards, its +1/0 level was 0.43 eV too low (13%), and its 0/−1 level 0.92 eV too high (28%). Against 46 measured levels of main-group defects in bulk crystals, placed in the middle of such stacks' channels, HSE06 gave a value for 43, and was 0.13 eV off on average (7% of the gap). That missed our marks, but beat predicting no change between like cases. Against 24 measured levels of transition metals placed likewise, HSE06 was 0.18 eV off on average (13% of the gap). That passed our check. Against 9 measured levels in insulators, which are less surely assigned, HSE06 gave a value for 7, and was 0.54 eV off on average (8% of the insulator's calculated gap), mostly too low. That missed our marks, but beat predicting no change between like cases. Against 36 measured valence offsets at insulators, HSE06 was 0.73 eV off on average (36% of their size), mostly too low. That missed our marks, but beat predicting no change between like cases. HSE06's isotropic hyperfine couplings were a median of 22% from 9 measured ones. That missed our marks, but beat predicting no change between like cases. For Al₂O₃ on Al₀.₂₅Ga₀.₇₅N(0001), the HSE06 barrier for holes from Al₀.₂₅Ga₀.₇₅N into amorphous Al₂O₃, at its (0001) face, is 0.77 eV (77%) under the median of 2 laboratories' measurements. For Al₂O₃ on Al₀.₂₅Ga₀.₇₅N(0001), the HSE06 barrier for electrons from Al₀.₂₅Ga₀.₇₅N into amorphous Al₂O₃, at its (0001) face, is 0.64 eV (30%) under one laboratory's measurement. On Al₂O₃ on Al₀.₂₅Ga₀.₇₅N(0001): The disorder of so small a cell leaves a built-in field of about 0.6 V/nm in the film, in HSE06, which shifts its levels with depth. The Al₂O₃ has partly ordered, following the crystal, with its O in five planes, so it is no true glass, though its band edges are taken as the glass's."}], "members": [{"member": "0%: a dangling bond on N, backed by three Ga, with GaN", "note": "At mid-gap HSE06 has the charge −1 when bare, and 0 with the passivant.", "HSE06": -1.31, "HISS": -1.37, "r²SCAN": -1.0}, {"member": "25%: a dangling bond on N, backed by three Ga, with Al₀.₂₅Ga₀.₇₅N", "note": "At mid-gap HSE06 has the charge −1 when bare, and 0 with the passivant.", "HSE06": -1.36, "HISS": -1.43, "r²SCAN": -1.04}], "agreement": {"margin": 0.05, "all methods": {"on_each_member's_sign": {"agree": 2, "disagree": 0}, "on_each_pair's_order": {"agree": 0, "disagree": 0, "too_close_to_tell": 1}}, "HISS against HSE06": {"on_each_member's_sign": {"agree": 2, "disagree": 0}, "on_each_pair's_order": {"agree": 0, "disagree": 0, "too_close_to_tell": 1}, "mean_difference": -0.065, "mean_absolute_difference_as_percent_of_the_mean_size": 4.9, "mean_absolute_difference_in_changes_between_members_as_percent_of_their_mean_size": 20.0}, "r²SCAN against HSE06": {"on_each_member's_sign": {"agree": 2, "disagree": 0}, "on_each_pair's_order": {"agree": 0, "disagree": 0, "too_close_to_tell": 1}, "mean_difference": 0.315, "mean_absolute_difference_as_percent_of_the_mean_size": 23.6, "mean_absolute_difference_in_changes_between_members_as_percent_of_their_mean_size": 20.0}}}]}